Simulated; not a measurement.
{"formula": "Sr2YCoO6", "space_group": "I4/mmm", "property": "band gap and magnetic moments under pressure", "method": {"name": "r²SCAN+U (U = 2.3 eV on Co), from cells of slightly less and more volume with the shape and atoms relaxed, at 0 K", "program": "dft", "known_error": "In our tests of r²SCAN on nine mostly stiff crystals without moments, the gap's dE/d ln V was on average 1.0 eV from the measured one and its dE/dP 7 meV per GPa, though a soft crystal's error per GPa can be many times that, and those tests say nothing of a magnet's slopes."}, "notes": ["The remaining notes are on the crystal's structure and ground state.", "In our tests on oxides, the gap in r²SCAN with a U missed measured ones by 0.5 eV on average, and was about as often too wide as too narrow.", "r²SCAN+U can choose the wrong magnetic order, or give one to a crystal that really has none."], "caution": "Some of these results are doubtful; see the notes after them.", "structure": {"cell": {"a": 5.716, "c": 7.912}, "sites": [["Sr", "4d", 0, 0.5, 0.25], ["Y", "2a", 0, 0, 0], ["Co", "2b", 0, 0, 0.5], ["O", "4e", 0, 0, 0.2754], ["O", "8h", 0.2677, 0.2677, 0]], "relaxed_in": "r²SCAN+U (U = 2.3 eV on Co)", "starting_structure": "a calculated one from the Materials Project"}, "values": {"gap_slope_with_pressure_meV_per_GPa": null, "gap_slope_with_log_volume_eV": null, "least_direct_gap_slope_with_log_volume_eV": null, "log_moment_slope_with_log_volume": 1.17, "hydrostatic_bulk_modulus_GPa": 146}, "ground_state": {"method": "r²SCAN+U", "program": "dft", "energy_above_hull_meV_per_atom": 106, "band_gap_eV": 0.71, "magnetic_order": "antiferromagnetic"}, "notes_on_the_results": {"notes": ["With 2% less and more volume (steps of 0.02 in ln V), and the shape and atoms relaxed, in the same magnetic order, the pressure changes by +3.05 and −2.77 GPa, which is a bulk modulus of 146 GPa. Each 1% of volume changes a by 0.36% and c by 0.28%.", "The r²SCAN+U gap changes by −3 meV when squeezed and by −13 meV when stretched. Those make no single slope. The squeezed side alone gives a dE/d ln V of 0.14 eV and the stretched side −0.63, and neither counts as a result.", "The least direct gap changes by −4 meV when squeezed and by −84 meV when stretched. Those make no single slope. The squeezed side alone gives a dE/d ln V of 0.19 eV and the stretched side −4.20, and neither counts as a result.", "The integral of the spin density's size, which is 0.25 μB per atom, changes by −2.21% when squeezed and by +2.48% when stretched, so d ln m/d ln V is 1.17.", "Its elastic constants didn't settle whether the structure is mechanically stable, and these results are for it with its symmetry kept."]}, "run_times": {"this_property": ["r²SCAN+U relaxation in a fixed cell, 5 runs (20 atoms, 150 k-points, spin-polarised): from 13 s (1 step) to 37 s (4 steps) on 16 vCPUs (Intel Xeon), summing to 2.1 min.", "r²SCAN+U single point with band energies, 3 runs (20 atoms, 150 k-points, spin-polarised): from 20 s (bands at 27 k-points) to 27 s (bands at 26 k-points) on 16 vCPUs (Intel Xeon), summing to 67 s.", "Together these used 51 vCPU-minutes."]}}